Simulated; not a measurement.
{"formula": "Sr2Ni2As2N", "space_group": "C2/m", "property": "optical response and colour of a metal", "method": {"name": "r²SCAN", "program": "dft", "known_error": "In our tests on 21 metals, its reflectance near 633 nm missed the measured one by 4 percentage points in the median, but by 19 to 28 in copper, TiN and AuAl₂, and in an earlier test by 38 in VN."}, "notes": ["The spectrum is that of independent particles, without local fields or spin–orbit coupling. The free electrons' damping isn't calculated, but taken as 0.1 eV. The transitions between bands are smeared by 0.1 eV, and their lifetimes, which would smooth peaks and dips, are left out.", "A reflectance is a flat surface's at normal incidence, and the colour is that of its mirror reflection in daylight. They and ε are means over polarisations. The film is free-standing and has that mean ε, and the sunlight is AM1.5G. The sphere is far smaller than the wavelength, and a value for a range is a mean over photon energy.", "The lowest plasmon is taken as the first energy at which ε₁ rises through zero with an ε₂ under 2, or under 5 if that zero is sharp. The strongest peak of energy loss can lie far higher. Over 8 eV ε₁ often grazes zero, so the plasmon can be many eV wide, and another zero could have counted. Its energy hasn't been tested against measurement."], "values": {"unscreened_plasma_energy_of_free_electrons_eV": 3.23, "least_unscreened_plasma_energy_over_polarisations_eV": 1.67, "polarisation_of_plasmon_and_onset": "in the direction in which the crystal conducts best", "lowest_plasmon_eV": 14.7, "interband_onset_eV": null, "reflectance_percent": {"450 nm": 33, "550 nm": 35, "633 nm": 46, "650 nm": 48}, "permittivity_at_633_nm": {"ε1": -2.7, "ε2": 5.9}, "interband_ε2": {"0.5 eV": 56, "0.75 eV": 26, "1 eV": 25, "1.25 eV": 16, "1.5 eV": 11, "2 eV": 5.5, "3 eV": 4.7, "5 eV": 6.3}, "plasmonic_quality_−ε1/ε2_at_633_nm": 0.45, "colour_CIELAB": {"L*": 67, "a*": 6, "b*": 5, "C*": 8}, "sunlight_absorbed_by_an_opaque_piece_percent": 49, "daylight_through_a_10_nm_film_percent": 58, "width_of_hyperbolic_range_eV": 0.0, "absorption_of_a_small_sphere_in_water_um2_per_um3": {"400 to 700 nm": 28, "700 to 1350 nm": 8.0}, "mean_interband_ε2_from_800_to_2500_nm": 24}, "structure": {"cell": {"a": 11.601, "b": 3.967, "c": 7.049, "beta": 125.47}, "sites": [["Sr", "4i", 0.4474, 0, 0.7059], ["Ni", "4i", 0.1778, 0, 0.0795], ["As", "4i", 0.1906, 0, 0.7541], ["N", "2a", 0, 0, 0]], "relaxed_in": "r²SCAN", "starting_structure": "a calculated one from the Alexandria database"}, "ground_state": {"method": "r²SCAN", "program": "dft", "energy_above_hull_meV_per_atom": 27, "magnetic_order": "none"}, "notes_on_the_results": {"notes": ["The free electrons' plasma energy is 3.23 eV (4.0 at 5° from a, 3.6 along b and 1.7 nearly perpendicular to the ab plane). The plasmon is given for light polarised in the direction in which the crystal conducts best. That polarisation's ε₁ first rises through zero at 3.27 eV, but with an ε₂ of 4.3 that is too damped to count as a plasmon. With such a loss a zero counts only if its width is under a fifth of its energy, and this one's width is more than that energy. The lowest zero that is sharp, or has little loss, is the plasmon at 14.70 eV.", "Up to 8 eV, the mean ε₂ of the transitions between bands has a local peak of 6.5 at 4.0 eV. For light polarised in the direction in which the crystal conducts best, the ε₂ of the transitions between bands is already over 1 at 0.3 eV, the lowest energy that is looked at, so no onset is given. A clear window, in which it stays under 1 just above the plasmon, is looked for only where the plasmon lies under 5 eV.", "At 633 nm, by axis, ε is −6.8 + 6.5i at 15° from a, −4.1 + 6.9i along b and 2.9 + 4.5i at 20° from c. Depending on the polarisation, the reflectance runs from 22 to 64%, a contrast of 42 points.", "Between 0.5 and 5 eV, a small sphere of it in water absorbs with its most prominent peak at 2.97 eV, where its cross-section for each volume is 38 μm² per μm³ and ε is −2.3 + 4.0i for the polarisation that absorbs most. By 5 eV that cross-section has risen further, to 55. The sphere's plasmon needs ε₁ near −3.5 and a small ε₂.", "From 0.64 eV to 3.78 eV, ε₁ is negative for one polarisation and positive for another, and that is the widest of several such stretches. But to count as hyperbolic it has to be larger in size than ε₂ in both, and no such range is 0.05 eV wide. Within that stretch it comes nearest at 2.06 eV, where ε is −5.7 + 6.2i at 18° from a and 3.6 + 3.8i at 18° from c."]}, "run_times": {"this_property": ["r²SCAN single point with independent-particle optics (7 atoms, 450 k-points, 106 bands, k·p interpolation between the k-points): 3.5 min on 4 vCPUs (Intel Xeon)."]}}